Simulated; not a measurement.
{"material": "amorphous Zr₄₇Hf₂₉Si₂₄ oxynitride with 9% N", "family": "amorphous high-κ oxides", "design": {"base": "Zr", "second": "Si", "second_percent": 24, "third": "Hf", "third_percent": 29, "fourth": null, "fourth_percent": 0, "nitrogen": 9}, "nominal_atomic_percent": {"Hf": 9.95, "N": 5.91, "O": 59.77, "Si": 8.24, "Zr": 16.13}, "method": "The learned potential PET-MAD-S 1.6 cooled 6 melts of about 100 atoms (starting temperature 4200 to 4500 K) at 92 to 98 K/ps, with its pressure corrected to DFT's, to 45% of their starting temperature, and then to 300 K in a few ps. r²SCAN+rVV10 then relaxed each glass's atoms and volume at 0 K. Springs kept the hot anions from pairing. So fast a quench leaves more disorder than a real glass has, and the composition may really crystallise or unmix. VASP then calculated the cells in r²SCAN+rVV10 at one k-point, without spin. A cell counts as relaxed if no force is over 0.15 eV/Å. A learned potential proposes how the ions follow a strain or a field, and directions in which it slides are pinned. That can leave one cell's modulus a fifth too high. The moduli are Voigt's averages, an upper bound. Neighbours are counted within 1.32 times the cation's usual distance to its three nearest anions, and their means are over the cations. The mean bond length averages each kind of bond's median. The formation energy is from the elements' crystals and molecules, whose runs had their own cutoff and k-meshes, with no correction. The electrons' responses are plain r²SCAN's. The spectrum is of independent electrons on a finer mesh, with the empty bands raised by HSE06's shift. Tauc's line is fitted where α is 30,000 to 200,000 per cm, and no gap is given where it ends well below the cells' lowest transitions. The index is at 633 nm, from ε∞ in a finite field, with that spectrum's dispersion.", "check_against_measurements": {"summary": "Against measurements on dense films and bulk glasses of oxides and oxynitrides, this method's mean error, and its root-mean-square error in a change, were: density 1% low and 5% (45 cases); Young's modulus 18% low and 21% (29 cases); index 1% high and 3% (34 cases); dielectric constant κ 3% low and 37% (76 cases); Tauc gap 13% low and 23% (31 cases, and 1 with no value). Over amorphous materials of all sorts, they were 1% high and 2% for 50 bond lengths, and 1% high and 13% for 53 coordination numbers. No formation energy or thermal conductivity was compared.", "properties": {"density": {"bar": "met", "least_change_taken_as_resolved": "12%"}, "Young's modulus": {"bar": "missed, with an error in a change of 21% (23% among films), against a bar of 11% and 64% for predicting no change", "least_change_taken_as_resolved": "26%"}, "refractive index": {"bar": "missed, with an error in a change of 4.1% among films, against a bar of 3.5% and 19% for predicting no change", "least_change_taken_as_resolved": "7%"}, "dielectric constant κ": {"bar": "missed, with an error in a change of 37% (45% among films), against a bar of 15% and 90% for predicting no change", "least_change_taken_as_resolved": "57%"}, "Tauc gap": {"bar": "missed, with an error in a change of 23%, against a bar of 9% and 39% for predicting no change", "least_change_taken_as_resolved": "26%"}, "mean bond length": {"bar": "missed, with an error in a change of 2.7% among films, against a bar of 2% and 22% for predicting no change", "least_change_taken_as_resolved": "4%"}, "mean coordination number": {"bar": "missed, with an error in a change of 13% (15% among films), against a bar of 10% and 69% for predicting no change", "least_change_taken_as_resolved": "17%"}}}, "known_limit": "In the comparison with measurements, five of nine films with much La or Zr had a calculated κ of 1.6 to 1.8 times the measured one, though two of LaLuO₃ had a third too little. So a rise in κ that comes from adding either may not be real.", "density_g_per_cm3": {"mean": 5.971, "standard_error": 0.065, "cells": 6}, "youngs_modulus_gpa": {"mean": 125.561, "standard_error": 3.586, "cells": 6}, "refractive_index": {"mean": 2.07, "standard_error": 0.015, "cells": 4}, "static_dielectric_constant": {"mean": 17.064, "standard_error": 0.888, "cells": 4}, "tauc_gap_ev": {"mean": 4.536, "standard_error": 0.079, "cells": 4}, "mean_coordination": {"mean": 5.768, "standard_error": 0.057, "cells": 6}, "mean_bond_length_angstrom": {"mean": 2.046, "standard_error": 0.004, "cells": 6}, "formation_energy_ev_per_atom": {"mean": -3.295, "standard_error": 0.003, "cells": 6}, "reuss_lower_bound_on_youngs_modulus_gpa": 114.61, "neighbours": {"Hf": {"N": {"number": 0.717, "median_distance_angstrom": 2.147}, "O": {"number": 5.533, "median_distance_angstrom": 2.104}}, "N": {"Hf": {"number": 1.194, "median_distance_angstrom": 2.147}, "Si": {"number": 1.0, "median_distance_angstrom": 1.697}, "Zr": {"number": 1.25, "median_distance_angstrom": 2.173}}, "O": {"Hf": {"number": 0.922, "median_distance_angstrom": 2.104}, "Si": {"number": 0.467, "median_distance_angstrom": 1.642}, "Zr": {"number": 1.583, "median_distance_angstrom": 2.136}}, "Si": {"N": {"number": 0.72, "median_distance_angstrom": 1.697}, "O": {"number": 3.36, "median_distance_angstrom": 1.642}}, "Zr": {"N": {"number": 0.464, "median_distance_angstrom": 2.173}, "O": {"number": 5.876, "median_distance_angstrom": 2.136}}}, "spectrum": {"note": "Near and below the gap it includes the defect states that so fast a quench leaves.", "photon_energy_ev": [3.5, 4.0, 4.5, 5.0, 5.5, 6.0, 6.5, 7.0, 7.5], "epsilon_2": [0.0, 0.007, 0.042, 0.21, 0.872, 1.832, 2.835, 4.022, 4.414]}, "notes_on_the_results": {"remarks": ["HSE06's highest filled and lowest empty levels at Γ, which may be a defect's, lie 4.41, 4.42, 4.02, 4.52 eV apart in the cells. It puts the six levels on each side of the gap 1.02 eV further apart, on average, than r²SCAN does.", "Tauc's line is fitted to the cells' mean r²SCAN spectrum of independent electrons, raised by that much, where α is 30,000 to 200,000 cm⁻¹. α first reaches 10,000 cm⁻¹ at 4.75 eV and 100,000 cm⁻¹ at 5.55 eV.", "The cells' own indices are 2.092, 2.100, 2.039, 2.047, and those cells' mean density is 5.953 g/cm³."]}, "run_times": ["melt and quench on the learned potential PET-MAD-S 1.6 (with VASP's single points, to correct its pressure), 6 runs (99 to 102 atoms): 4,777 to 6,736 s each on 4 vCPUs (AMD EPYC, Intel Xeon).", "r²SCAN+rVV10 relaxation in VASP, 6 runs (99 to 102 atoms): 172 to 1,002 s each on 16 vCPUs (AMD EPYC, Intel Xeon).", "r²SCAN response to a field in VASP, 4 runs (99 to 102 atoms): 738 to 2,468 s each on 16 vCPUs (AMD EPYC, Intel Xeon).", "r²SCAN+rVV10 force constants in VASP, 4 runs (99 to 102 atoms): 468 to 631 s each on 16 vCPUs (AMD EPYC, Intel Xeon).", "r²SCAN+rVV10 elastic constants in VASP, 6 runs (99 to 102 atoms): 511 to 1,451 s each on 16 vCPUs (AMD EPYC).", "HSE06 levels in VASP, 4 runs (99 to 102 atoms): 183 to 286 s each on 16 vCPUs (AMD EPYC).", "r²SCAN optical spectrum in VASP, 4 runs (99 to 102 atoms): 507 to 809 s each on 16 vCPUs (AMD EPYC, Intel Xeon)."]}